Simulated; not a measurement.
{"formula": "Ba2Mg3Al", "space_group": "R-3m", "property": "Bader charges", "method": {"name": "r²SCAN, with Bader's analysis of the density", "program": "our DFT code", "known_error": "In our tests on over 100 crystals, our DFT code's and VASP's mean charges of an element differed by 0.01 e in the median, and by about 0.3 e at most, in perchlorates, where our DFT code's match a calculation with all the electrons."}, "notes": ["A Bader charge is not an oxidation state: in a salt it's usually smaller, and in an alloy it also counts how the atoms share the space.", "Our own script averages the atoms' charges, and gives any maximum of the density on a bond between two like atoms of a non-metal or metalloid to those atoms.", "Electrons between the atoms, as in an electride, count as an atom's unless the density has a maximum there."], "values": {"mean_charges_e": {"Ba": 0.95, "Mg": 0.01, "Al": -1.93}, "mean_basin_volumes_Å3": {"Ba": 32.1, "Mg": 26.2, "Al": 47.2}}, "structure": {"cell": {"a": 6.438, "c": 15.872}, "sites": [["Ba", "6c", 0, 0, 0.3718], ["Mg", "9d", 0.5, 0, 0.5], ["Al", "3a", 0, 0, 0]], "relaxed_in": "r²SCAN", "starting_structure": "a calculated one from the Alexandria database"}, "ground_state": {"method": "r²SCAN", "program": "our DFT code", "energy_above_hull_meV_per_atom": 45, "magnetic_order": "none"}, "notes_on_the_results": {"notes": ["The remaining notes are on the crystal's structure and ground state.", "Another structure of this formula, in space group P6_3/mmc, lies 16 meV per atom below the crystal."]}, "run_times": {"this_property": ["Our DFT code, r²SCAN single point with Bader charges (6 atoms, 8×8×8 k-mesh): 13 s on 4 vCPUs (AMD EPYC)."]}}